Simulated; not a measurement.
{"formula": "Mo3Se4S2", "space_group": "P3m1", "property": "band gap under pressure", "method": {"name": "r²SCAN+rVV10, from cells of slightly less and more volume with the shape and atoms relaxed, at 0 K", "program": "dft", "known_error": "In our tests of r²SCAN on nine mostly stiff crystals without moments, the gap's dE/d ln V was on average 1.0 eV from the measured one and its dE/dP 7 meV per GPa, though a soft crystal's error per GPa can be many times that."}, "notes": ["Its molecules, chains or layers are only weakly bound to one another, so the modulus, and any slope per GPa, is rough."], "caution": "Some of these results are doubtful; see the notes after them.", "structure": {"cell": {"a": 3.258, "c": 19.924}, "sites": [["Mo", "1a", 0, 0, 0], ["Mo", "1a", 0, 0, 0.3496], ["Mo", "1b", "1/3", "2/3", 0.6691], ["Se", "1a", 0, 0, 0.5852], ["Se", "1a", 0, 0, 0.7532], ["Se", "1b", "1/3", "2/3", 0.084], ["Se", "1b", "1/3", "2/3", 0.916], ["S", "1b", "1/3", "2/3", 0.2729], ["S", "1b", "1/3", "2/3", 0.4265]], "relaxed_in": "r²SCAN+rVV10", "starting_structure": "a calculated one from the Alexandria database"}, "values": {"gap_slope_with_pressure_meV_per_GPa": null, "gap_slope_with_log_volume_eV": null, "least_direct_gap_slope_with_log_volume_eV": -1.28, "hydrostatic_bulk_modulus_GPa": 35.0}, "ground_state": {"method": "r²SCAN+rVV10", "program": "dft", "energy_above_hull_meV_per_atom": 20, "band_gap_eV": 0.55, "magnetic_order": "none"}, "notes_on_the_results": {"notes": ["With 2% less and more volume (steps of 0.02 in ln V), and the shape and atoms relaxed, the pressure changes by +0.80 and −0.60 GPa, which is a bulk modulus of 35.0 GPa. Each 1% of volume changes a by 0.12% and c by 0.77%.", "The r²SCAN+rVV10 gap changes by −17 meV when squeezed and by +8 meV when stretched. Those make no single slope. The squeezed side alone gives a dE/d ln V of 0.86 eV and the stretched side 0.39, and neither counts as a result.", "The least direct gap changes by +25 meV when squeezed and by −26 meV when stretched, so its dE/d ln V is −1.28 eV and its dE/dP is 36.5 meV per GPa.", "Its elastic constants didn't settle whether the structure is mechanically stable, and these results are for it with its symmetry kept.", "The remaining notes are on the crystal's structure and ground state.", "The crystal lies 20 meV per atom above another structure of this formula, one from our own calculations in space group Cmcm.", "At its size, the gap in r²SCAN+rVV10 is typically 20 to 40% too narrow, by our tests, and can be under half the real one."]}, "run_times": {"this_property": ["r²SCAN+rVV10 relaxation in a fixed cell, 7 runs (9 atoms, 288 k-points): from 9 s (1 step) to 22 s (5 steps) on 16 vCPUs (AMD EPYC), summing to 1.9 min.", "r²SCAN+rVV10 single point with band energies, 3 runs (9 atoms, bands at 28 k-points): from 17 s to 19 s (both of those: 144 k-points) on 4 vCPUs (AMD EPYC), summing to 55 s.", "Together these used 34 vCPU-minutes."]}}